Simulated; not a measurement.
{"formula": "(N2H6)(BF4)2", "space_group": "P-1", "property": "relaxed structure and formation energy", "method": {"name": "r²SCAN+rVV10", "program": "dft", "known_error": "On molecular and organic crystals with hydrogen in our tests, none with a Hubbard U, it put 14 formation energies 0.1 eV per atom below their measured enthalpies, and made volumes 5% too small, on average. Its competing phases and elements may have used any of our builds. Put on one zero, their energies agreed within 0.13 meV per atom in nine of ten, but about one magnetic run in fifty ended in another state."}, "notes": ["The hull is built from a list of measured and predicted phases of these elements, in the same method. Most of those were relaxed by a learned potential and then loosely by DFT, which in a few left the potential's cell as it was.", "The formation energy leaves out zero-point energy, which matters with so much hydrogen, and in our tests those of compounds rich in N–H bonds lay 0.06 to 0.19 eV per atom below their measured enthalpies.", "The cohesive energy is relative to free atoms, and not to free molecules.", "A label such as H1 counts that element's sites, in the structure's order.", "Our list of phases has no other structure of this formula, so none was compared.", "In a crystal of molecules, the gap in r²SCAN+rVV10 was typically 35 to 45% narrower than by G₀W₀ in our tests."], "values": {"formation_energy_eV_per_atom": -1.937, "energy_above_hull_meV_per_atom": 51, "cohesive_energy_eV_per_atom": 4.34, "band_gap_eV": 8.8, "gap_is_direct": false, "least_direct_gap_eV": 8.82, "density_g_per_cm3": 2.27, "volume_Å3_per_atom": 8.42, "magnetic_order": "none", "dimensions_of_bonding": 0, "is_polar": false, "nearest_neighbours_Å": {"N–H": 1.03, "B–F": 1.39}, "neighbours": {"B": "4 F (2 at 1.39, 1 at 1.41 and 1 at 1.42 Å)", "N": "3 H (2 at 1.03 and 1 at 1.04 Å) and 1 N at 1.43 Å", "H1 and H3": "1 N at 1.03 Å, facing 1 F at 1.79 to 1.98 Å (N–H···F 124 to 147°)", "H2": "1 N at 1.04 Å, facing 1 F at 1.71 Å (N–H···F 164°)", "F1, F2, F3 and F4": "1 B at 1.39 to 1.42 Å"}, "lowest_mixture_of_other_formulas": [{"formula": "NH4BF4", "space_group": "Pnma", "share_of_atoms": 0.741, "formation_energy_eV_per_atom": -1.911, "structure_is_from": "the Materials Project"}, {"formula": "BF3", "space_group": "P2_1/c", "share_of_atoms": 0.148, "formation_energy_eV_per_atom": -3.015, "structure_is_from": "the Materials Project"}, {"formula": "HF", "space_group": "Cmc2_1", "share_of_atoms": 0.074, "formation_energy_eV_per_atom": -1.678, "structure_is_from": "our own calculations"}, {"formula": "N2", "space_group": "P4_2/mnm", "share_of_atoms": 0.037, "formation_energy_eV_per_atom": -0.047, "structure_is_from": "the Materials Project"}], "energy_above_that_mixture_meV_per_atom": 51}, "structure": {"cell": {"a": 5.198, "b": 5.115, "c": 6.394, "alpha": 106.16, "beta": 108.02, "gamma": 96.37}, "sites": [["B", "2i", 0.1426, 0.2445, 0.3196], ["N", "2i", 0.4661, 0.6346, 0.0213], ["H", "2i", 0.3317, 0.6422, 0.1119], ["H", "2i", 0.3557, 0.2116, 0.8789], ["H", "2i", 0.3717, 0.6612, 0.8634], ["F", "2i", 0.1275, 0.8991, 0.7234], ["F", "2i", 0.1125, 0.451, 0.2112], ["F", "2i", 0.2808, 0.3672, 0.5578], ["F", "2i", 0.2859, 0.0617, 0.2218]], "relaxed_in": "r²SCAN+rVV10", "before_relaxation": {"source": "a calculated one from the Materials Project", "space_group": "P-1", "cell": {"a": 5.308, "b": 5.354, "c": 6.525, "alpha": 107.01, "beta": 108.57, "gamma": 94.89}, "sites": [["B", "2i", 0.1517, 0.2273, 0.3152], ["N", "2i", 0.4625, 0.6286, 0.0185], ["H", "2i", 0.2947, 0.624, 0.0675], ["H", "2i", 0.377, 0.2261, 0.8517], ["H", "2i", 0.4135, 0.6688, 0.8652], ["F", "2i", 0.1087, 0.929, 0.7471], ["F", "2i", 0.1177, 0.4196, 0.1998], ["F", "2i", 0.2623, 0.3578, 0.5546], ["F", "2i", 0.327, 0.0675, 0.2442]]}}, "notes_on_the_results": {"notes": ["DFT reaches this structure both by itself and after a learned potential has taken the relaxation's first steps. No distortion of lower symmetry was looked for, except any that an order of spins or orbitals brings, so the crystal may be unstable against one.", "The strongest bonds, judged by their lengths, form separate N₂H₆ and BF₄ groups, and the shortest contact between those is H–F at 1.71 Å. Between atoms other than H it is N–F at 2.61 Å.", "The formation energy is relative to α-rhombohedral B, N₂ molecules, H₂ molecules and F₂ molecules.", "No moments survive from a start with parallel spins.", "The band gap is indirect, from the zone-boundary point k = (0.5, 0.5, −0.5) to Γ. The least direct gap lies at Γ. Here k is in the reciprocal axes of the conventional cell."]}, "run_times": {"relaxation_and_ground_state": ["The learned potential PET-MAD, first guess at the structure, which DFT may not use (18 atoms): 18 s on 4 vCPUs (AMD EPYC).", "r²SCAN+rVV10 single point, 2 runs (18 atoms, 80 k-points, spin-polarised): 6 s each on 16 vCPUs (AMD EPYC).", "r²SCAN+rVV10 relaxation, 4 runs (18 atoms): from 6 s (45 k-points, 3 steps) to 19 s (80 k-points, 12 steps) on 16 vCPUs, summing to 55 s.", "r²SCAN+rVV10 single point with band energies, 2 runs (18 atoms, 80 k-points): 7 s (bands at 22 k-points) and 8 s (bands at 196 k-points) on 16 vCPUs (AMD EPYC).", "Together these used 23 vCPU-minutes."]}}